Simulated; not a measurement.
{"formula": "Ba3Gd4O9", "space_group": "R32", "property": "lattice thermal conductivity", "of": {"temperature_K": 300}, "method": {"name": "harmonic phonons by finite displacements in r²SCAN", "program": "Our DFT code for the forces and phonopy 4.13 for the interpolation, with our own scripts for the force constants and sums", "known_error": "In our tests of r²SCAN, 11 of 136 crystals with a measured structure had an imaginary mode, and in 7 crystals whose lowest mode was at 20i to 73i cm⁻¹, VASP's lay within 9 cm⁻¹ of it."}, "notes": ["Wavevectors q are in the reciprocal axes of the conventional cell.", "The remaining notes are on the crystal's structure and ground state.", "The gap in r²SCAN is typically 20 to 30% too narrow, by our tests.", "r²SCAN can choose the wrong magnetic order, or give one to a crystal that really has none."], "caution": "Some of these results are doubtful; see the notes after them.", "values": {"conductivity_W_per_m_K": null}, "structure": {"cell": {"a": 6.166, "c": 25.814}, "sites": [["Ba", "3a", 0, 0, 0], ["Ba", "6c", 0, 0, 0.4163], ["Gd", "6c", 0, 0, 0.1557], ["Gd", "6c", 0, 0, 0.2818], ["O", "9d", 0.4266, 0, 0], ["O", "18f", 0.0134, 0.5805, 0.4438]], "relaxed_in": "r²SCAN", "starting_structure": "a calculated one, made by putting other elements into a structure from the Materials Project or the Crystallography Open Database and relaxing it with the learned potential PET-OMat"}, "ground_state": {"method": "r²SCAN", "program": "our DFT code", "energy_above_hull_meV_per_atom": 33, "magnetic_order": "antiferromagnetic", "kind_of_order_is_decided_in_this_method": false}, "notes_on_the_results": {"notes": ["No conductivity was calculated, since the Boltzmann equation needs every phonon to be real.", "There are imaginary modes at 3 of the 4 wavevectors that were calculated. The lowest calculated mode is 24i cm⁻¹ at q = (0, 1/2, 1). It has 93% of its kinetic energy on Ba, and moves the atoms mostly along c. Ba moves furthest. So the crystal would probably distort at 0 K, unless zero-point motion prevents it. Heat can make such a structure stable, which harmonic phonons can't show.", "The remaining notes are on the crystal's structure and ground state.", "The magnetic order is undecided, since the lowest states are too close to rank with confidence.", "The gap depends on the order: in r²SCAN and on the same k-points, another state, with a net moment of 14.0 μB per formula unit, has a gap that is 0.19 eV narrower."]}, "run_times": {"this_property": ["Our DFT code, r²SCAN single point, 19 runs (16 atoms, 32 k-points, spin-polarised): 36 to 60 s each on 4 vCPUs (AMD EPYC), summing to 18 min.", "Our DFT code, r²SCAN single point, 60 runs (32 atoms, 16 k-points, spin-polarised): 31 to 47 s each on 16 vCPUs (AMD EPYC), summing to 39 min.", "Our DFT code, PBEsol single point (16 atoms, 32 k-points, spin-polarised): 16 s on 4 vCPUs (AMD EPYC).", "Our DFT code, PBEsol single point (16 atoms, 196 k-points, spin-polarised): 24 s on 16 vCPUs (AMD EPYC).", "Our DFT code, PBEsol relaxation (16 atoms, 32 k-points, spin-polarised, 6 steps): 16 s on 16 vCPUs (AMD EPYC).", "Our DFT code, PBEsol single point with band energies, 2 runs (16 atoms, 196 k-points, spin-polarised): 24 s (bands at 25 k-points) and 28 s (bands at 51 k-points) on 16 vCPUs (AMD EPYC).", "Our DFT code, PBEsol DFPT permittivity and Born charges with their ground state (16 atoms, 108 k-points, 144-point k-mesh for the field's response in a reduced basis, spin-polarised): 5.0 min on 16 vCPUs (AMD EPYC).", "phonopy, phonon spectrum and thermal properties from given force constants (16 atoms): 5 s on 4 vCPUs (AMD EPYC).", "phonopy, phonon density of states from given force constants (16 atoms): 3 s on 4 vCPUs (AMD EPYC).", "Together these used 13 vCPU-hours."]}}